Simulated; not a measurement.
{"formula": "IrPdP", "space_group": "P4/nmm", "property": "optical response and colour of a metal", "method": {"name": "r²SCAN", "program": "dft", "known_error": "In our tests on 21 metals, its reflectance near 633 nm missed the measured one by 4 percentage points in the median, but by 19 to 28 in copper, TiN and AuAl₂, and in an earlier test by 38 in VN."}, "notes": ["The spectrum is that of independent particles, without local fields or spin–orbit coupling. The free electrons' damping isn't calculated, but taken as 0.1 eV. The transitions between bands are smeared by 0.1 eV, and their lifetimes, which would smooth peaks and dips, are left out.", "A reflectance is a flat surface's at normal incidence, and the colour is that of its mirror reflection in daylight. They and ε are means over polarisations. The film is free-standing and has that mean ε, and the sunlight is AM1.5G. The sphere is far smaller than the wavelength, and a value for a range is a mean over photon energy. The dip is the lowest clear local minimum from 390 to 750 nm, and its place is only rough.", "The lowest plasmon is taken as the first energy at which ε₁ rises through zero with an ε₂ under 2, or under 5 if that zero is sharp. The strongest peak of energy loss can lie far higher. Over 8 eV ε₁ often grazes zero, so the plasmon can be many eV wide, and another zero could have counted. Its energy hasn't been tested against measurement."], "values": {"unscreened_plasma_energy_of_free_electrons_eV": 3.01, "polarisation_of_plasmon_and_onset": "none, as they are those of the mean ε", "lowest_plasmon_eV": 21.32, "interband_onset_eV": null, "reflectance_percent": {"450 nm": 49, "550 nm": 46, "633 nm": 54, "650 nm": 55}, "permittivity_at_633_nm": {"ε1": 2.8, "ε2": 23}, "dip_in_reflectance": {"wavelength_nm": 520, "reflectance_percent": 45}, "interband_ε2": {"0.5 eV": 20, "0.75 eV": 19, "1 eV": 19, "1.25 eV": 20, "1.5 eV": 23, "2 eV": 22, "3 eV": 13, "5 eV": 9.3}, "colour_CIELAB": {"L*": 74, "a*": 6, "b*": 0, "C*": 6}, "sunlight_absorbed_by_an_opaque_piece_percent": 50, "daylight_through_a_10_nm_film_percent": 27, "width_of_hyperbolic_range_eV": 0.0, "absorption_of_a_small_sphere_in_water_um2_per_um3": {"400 to 700 nm": 13, "700 to 1350 nm": 3.8}, "mean_interband_ε2_from_800_to_2500_nm": 20}, "structure": {"origin_choice": 2, "cell": {"a": 3.871, "c": 5.939}, "sites": [["Ir", "2a", 0.75, 0.25, 0], ["Pd", "2c", 0.25, 0.25, 0.3957], ["P", "2c", 0.25, 0.25, 0.7724]], "relaxed_in": "r²SCAN", "starting_structure": "a guess, made by putting other elements into another crystal's structure, and relaxing or resizing it with learned potentials"}, "ground_state": {"method": "r²SCAN", "program": "dft", "energy_above_hull_meV_per_atom": 18, "magnetic_order": "none"}, "notes_on_the_results": {"notes": ["The free electrons' plasma energy is 3.01 eV (3.0 across c and 3.1 along c). The mean ε₁ first rises through zero at 0.53 eV, but with an ε₂ of 26 that is too damped to count as a plasmon. The lowest zero that is sharp, or has little loss, is the plasmon at 21.32 eV.", "Up to 8 eV, the mean ε₂ of the transitions between bands has local peaks of 26 at 1.8 eV, 18 at 2.8 eV and 13 at 4.5 eV. It is already over 1 at 0.3 eV, the lowest energy that is looked at, so no onset is given. A clear window, in which it stays under 1 just above the plasmon, is looked for only where the plasmon lies under 5 eV.", "At 633 nm, depending on the polarisation, it reflects 53% across c and 56% along c, a contrast of 4 points by the unrounded values.", "The absorption of a small sphere of it in water has no strong, clear peak between 0.5 and 5 eV, but rises to 49 μm² per μm³ by 5 eV. The sphere's plasmon needs ε₁ near −3.5 and a small ε₂.", "From 2.16 eV to 3.04 eV, ε₁ is negative for one polarisation and positive for another, and that is the widest of several such stretches. But to count as hyperbolic it has to be larger in size than ε₂ in both, and no such range is 0.05 eV wide. Within that stretch it comes nearest at 2.88 eV, where ε is 2.3 + 18i across c and −1.2 + 12i along c."]}, "run_times": {"this_property": ["r²SCAN single point with independent-particle optics (6 atoms, 640 k-points, 320-point k-mesh for the optics, 90 bands, k·p interpolation between the k-points): 55 s on 4 vCPUs (AMD EPYC)."]}}